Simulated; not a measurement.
{"formula": "AuV3O9", "space_group": "C2/c", "property": "electric field gradients and quadrupole couplings", "method": {"name": "r²SCAN", "program": "dft", "known_error": "These runs use's own PAW data, which differ from the ground state's."}, "notes": ["The gradients are for atoms at rest. Vzz is the tensor's principal value of largest size. A coupling is the size of eQVzz/h, for the isotope's tabulated quadrupole moment Q (Stone, IAEA, INDC(NDS)-0833, 2021). A site's number counts its element's sites in the structure's order.", "Spin–orbit coupling is left out, which can move the gradients at and beside Au. In our tests it moved some heavy elements' by next to nothing, and Bi's in Bi₂Se₃ by over half.", "The remaining notes are on the crystal's structure and ground state.", "In our tests on compounds of Rh, Ir, Pd, Pt or Au with oxygen or a halogen, the gap in r²SCAN was typically 30 to 50% narrower than HSE06's, which may itself be too wide.", "With spin–orbit coupling a gap in r²SCAN is usually too narrow, so it needn't be nearer the real one than the gap without."], "caution": "Some of these results are doubtful; see the notes after them.", "values": {"sites": {"Au": {"Vzz_1e21_V_per_m2": -12.9, "asymmetry": 0.14, "Vzz_axis": "at 90° to its shortest bond (to O)", "isotope": "197Au", "quadrupole_coupling_size_MHz": 171, "highest_NQR_line_MHz": 85.6}, "V1": {"Vzz_1e21_V_per_m2": 2.51, "asymmetry": 0.58, "isotope": "51V", "quadrupole_coupling_size_MHz": 3.15, "highest_NQR_line_MHz": 0.652}, "V2": {"Vzz_1e21_V_per_m2": 2.62, "asymmetry": 0.33, "isotope": "51V", "quadrupole_coupling_size_MHz": 3.3, "highest_NQR_line_MHz": 0.699}, "O1": {"Vzz_1e21_V_per_m2": -5.02, "asymmetry": 0.8, "isotope": "17O", "quadrupole_coupling_size_MHz": 3.11, "highest_NQR_line_MHz": 0.85}, "O2": {"Vzz_1e21_V_per_m2": 3.67, "asymmetry": 0.64, "isotope": "17O", "quadrupole_coupling_size_MHz": 2.27, "highest_NQR_line_MHz": 0.639}, "O3": {"Vzz_1e21_V_per_m2": 9.98, "asymmetry": 0.25, "isotope": "17O", "quadrupole_coupling_size_MHz": 6.18, "highest_NQR_line_MHz": 1.83}, "O4": {"Vzz_1e21_V_per_m2": 1.59, "asymmetry": 1.0, "isotope": "17O", "quadrupole_coupling_size_MHz": 0.987, "highest_NQR_line_MHz": 0.261}, "O5": {"Vzz_1e21_V_per_m2": 10.3, "asymmetry": 0.28, "isotope": "17O", "quadrupole_coupling_size_MHz": 6.39, "highest_NQR_line_MHz": 1.89}}}, "structure": {"cell": {"a": 13.985, "b": 7.355, "c": 9.844, "beta": 122.24}, "sites": [["Au", "4c", 0.25, 0.25, 0], ["V", "4e", 0, 0.5008, 0.25], ["V", "8f", 0.102, 0.1388, 0.1592], ["O", "4a", 0, 0, 0], ["O", "8f", 0.049, 0.3644, 0.1568], ["O", "8f", 0.1024, 0.3692, 0.8965], ["O", "8f", 0.1334, 0.05, 0.3252], ["O", "8f", 0.2284, 0.1524, 0.1687]], "relaxed_in": "r²SCAN", "starting_structure": "a calculated one from the Alexandria database"}, "ground_state": {"method": "r²SCAN", "program": "dft", "energy_above_hull_meV_per_atom": 46, "magnetic_order": "none"}, "notes_on_the_results": {"notes": ["Among the atoms of Au, Vzz lies along 2 different directions.", "By Löwdin's projections in the DFT code, Au's d orbitals hold 8.88 electrons, and dxy + dx²−y² − (dxz + dyz)/2 − dz² is −0.79, with z along the axis of Vzz. These counts move charge from anions to cations, so they compare only between sites with like neighbours, and to about 0.03 electron. A positive imbalance makes Vzz more positive, but uneven p orbitals, which aren't counted, often outweigh it.", "The gradient at Au is less sure than the known error says. Those of linear gold(I) were 11 to 38% too small, and those of square-planar gold(III) up to 1.9 mm/s off, most of all where the measured one is near zero.", "Where the asymmetry is near 1, Vzz's sign and axis say little."]}, "run_times": {"this_property": ["r²SCAN single point with electric field gradients (26 atoms, 100 k-points): 42 s on 4 vCPUs (Intel Xeon).", "r²SCAN single point (26 atoms, 100 k-points): 21 s on 16 vCPUs (AMD EPYC).", "Together these used 8.4 vCPU-minutes."]}}